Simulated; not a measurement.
{"formula": "LiYbAs", "space_group": "Pnma", "property": "surface energy and work function", "of": {"face": "(1 0 0)", "terminations": ["Yb, with Yb at 0.27 Å beneath it as cut", "Li, with As at 0.62 Å beneath it as cut"]}, "method": {"name": "r²SCAN on a slab", "program": "dft", "known_error": "In our r²SCAN tests, work functions were 0.2 eV too low on average and up to 0.7 (37 faces of 16 crystals), and five elements' mean surface energies within 21% of measurement; compounds' are untested."}, "notes": ["The surface stress is rough: in our test on one face of a metal, it went from 0.8 to 1.9 N/m with the mesh and the thickness.", "The cut breaks 17.9 Li–Yb (3.08 to 3.35 Å), 14.9 Yb–As (2.95 to 3.06 Å) and 6.0 Li–As (2.73 Å) bonds per nm², for the two new faces together.", "The slab's two sides differ, so its energy and stress are their means, and any pair of numbers is in the order of the terminations.", "The slab is bare and stoichiometric. A learned potential (PET-OMat) chose its cut and starting positions, from which r²SCAN relaxed it, with its middle held. A reconstruction may have been missed, and no other thickness was tried.", "The values leave out spin–orbit coupling.", "The remaining notes are on the crystal's structure and ground state.", "A real form can lie above another if it is made at high pressure or temperature. DFT can also misrank two forms, as r²SCAN puts rutile above anatase, and hcp Co above bcc.", "r²SCAN binds trivalent Yb too weakly, by about 0.6 eV for each Yb atom beyond its usual error, and divalent YbCl₂ by 0.4, in our tests against measurement."], "caution": "Some of these results are doubtful; see the notes after them.", "values": {"mean_surface_energy_J_per_m2": 1.22, "work_function_eV": [3.29, 4.0], "mean_tensile_surface_stress_averaged_over_directions_N_per_m": 1.6, "outer_atoms_move_out_from_slab_middle_A": [{"Yb": 0.15}, {"Li": 0.07}]}, "structure": {"cell": {"a": 7.106, "b": 4.242, "c": 7.906}, "sites": [["Li", "4c", 0.1469, 0.25, 0.0662], ["Yb", "4c", 0.0192, 0.25, 0.6943], ["As", "4c", 0.2651, 0.25, 0.3937]], "relaxed_in": "r²SCAN", "starting_structure": "a calculated one from the Materials Project", "slab": {"atoms": 24, "thickness_A": 14.2, "surface_cell": {"a": 4.24, "b": 7.91, "gamma": 90.0}}}, "ground_state": {"method": "r²SCAN", "program": "dft", "energy_above_hull_meV_per_atom": 9, "magnetic_order": "none"}, "notes_on_the_results": {"notes": ["Relaxing moves Li atoms by up to 1.3 Å, so the values are of a face that has rearranged, and may no longer end as it was cut.", "Another cut of this face gives 0.91 J/m².", "Another cut of this face, which the learned potential puts about as low or lower, wasn't calculated to the end or failed a check.", "The remaining notes are on the crystal's structure and ground state.", "The crystal lies 9 meV per atom above another structure of this formula, one from our own calculations in space group P-62m.", "r²SCAN puts ytterbium's filled 4f states too high, which often closes a gap. In that functional the crystal's electrons nearly fill whole bands, so the real one may well be a semiconductor.", "Spin–orbit coupling takes the ground state's density of states at the Fermi level from 0.19 to 3.85 per eV per atom. So large a change may come from a sharp peak, and is then unreliable."]}, "run_times": {"this_property": ["The learned potential PET-OMat, first guess at the structure, which DFT may not use (12 atoms): 10 s on 4 vCPUs (AMD EPYC).", "The learned potential PET-OMat, screening and relaxations of candidate slabs, 3 runs (at most 112 atoms): from 55 s (1 face) to 4.5 min (13 faces) on 16 vCPUs (AMD EPYC), summing to 6.5 min.", "r²SCAN relaxation in a fixed cell, 5 runs (cell with vacuum): from 40 s (24 atoms, 45 k-points, 5 steps) to 4.7 min (48 atoms, 27 k-points, 6 steps) on 16 vCPUs (Intel Xeon), summing to 10 min.", "r²SCAN single point, 9 runs: from 20 s (12 atoms, 910 k-points) to 4.4 min (36 atoms, 78 k-points, cell with vacuum) on 16 vCPUs, summing to 13 min.", "Together these used 7.8 vCPU-hours.", "These runs were for 5 cuts of its faces together."]}}